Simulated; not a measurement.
{"formula": "NaTl3In2Cl6", "space_group": "C2/m", "property": "spin–orbit splittings at the band edges", "method": {"name": "r²SCAN with spin–orbit coupling", "program": "dft", "known_error": "In our tests on 11 semiconductors with no atom heavier than tellurium, r²SCAN's split-off energies were typically 5% under the measured ones (in Carrier and Wei, arXiv:cond-mat/0403409), while its gaps are usually too narrow, and its spin splittings have had only one test against measurement (Sakano et al., arXiv:1205.3005)."}, "notes": ["The bands, and so the gap, were made self-consistent with spin–orbit coupling, with no atom moved.", "The crystal has an inversion, which with time reversal keeps every level twofold, so no band's spins are split.", "Coordinates of k are in the reciprocal axes of the conventional cell.", "The remaining notes are on the crystal's structure and ground state.", "Without spin–orbit coupling, the gap in r²SCAN+rVV10 of a halide of Tl or Pb is typically about 10% too narrow.", "With spin–orbit coupling a gap in r²SCAN+rVV10 is usually too narrow, so it needn't be nearer the real one than the gap without."], "structure": {"cell": {"a": 7.928, "b": 12, "c": 7.546, "beta": 105.09}, "sites": [["Na", "2a", 0, 0, 0], ["Tl", "2d", 0, 0.5, 0.5], ["Tl", "4h", 0, 0.1887, 0.5], ["In", "4g", 0, 0.3488, 0], ["Cl", "4i", 0.2001, 0, 0.7134], ["Cl", "8j", 0.2107, 0.1598, 0.2061]], "relaxed_in": "r²SCAN+rVV10", "starting_structure": "a calculated one from the Alexandria database"}, "values": {"r²SCAN_gap_without_the_coupling_eV": 1.95, "r²SCAN_gap_with_the_coupling_eV": 1.83, "valence_top_at": "near k = (0.21, 0, 0.29)", "conduction_bottom_at": "zone-boundary point k = (0.5, 0.5, −0.5)", "valence_spin_splitting_meV": 0, "valence_spin_splitting_coefficient_α_eV_Å": 0, "conduction_spin_splitting_meV": 0, "conduction_spin_splitting_coefficient_α_eV_Å": 0}, "ground_state": {"method": "r²SCAN+rVV10", "program": "dft", "energy_above_hull_meV_per_atom": 66, "magnetic_order": "none"}, "notes_on_the_results": {"notes": ["Without the coupling, neither edge is a threefold level that lies clear of the other bands, so no split-off energy is given."]}, "run_times": {"this_property": ["r²SCAN single point, 2 runs (12 atoms): 11 s (24 k-points) and 26 s (108 k-points) on 4 vCPUs (Intel Xeon).", "r²SCAN single point with band energies (12 atoms, 24 k-points, bands at 77 k-points): 11 s on 16 vCPUs (Intel Xeon).", "r²SCAN single point with band energies, 2 runs (12 atoms, 24 k-points): 12 s (bands at 30 k-points) and 27 s (bands at 17 k-points) on 4 vCPUs.", "r²SCAN+SOC single point with band energies (12 atoms, 24 k-points, with a search for the band edges over many further k-points): 14 s on 16 vCPUs (Intel Xeon).", "Together these used 12 vCPU-minutes."]}}